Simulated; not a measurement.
{"formula": "RbNaCo2Cl6", "space_group": "C2/c", "property": "magnetic ground state among collinear orders", "method": {"name": "r²SCAN+U+rVV10 (U = 2.3 eV on Co)", "program": "dft", "known_error": "On oxides and halides with a U in our tests, it told rightly whether a magnet has a net moment or is an antiferromagnet in 158 of 184, missed measured ordered moments by 0.3 μB on average, and gave an order to 10 of 11 that really have none. Its competing phases and elements may have used any of our builds. Put on one zero, their energies agreed within 0.13 meV per atom in nine of ten, but about one magnetic run in fifty ended in another state."}, "notes": ["The moments are spins alone, and a site's is that within a sphere whose radius is about 0.4 of its atom's shortest bond.", "A label such as Cl1 counts that element's sites, in the structure's order.", "In our tests on five chlorides and bromides, the gap in r²SCAN with a U was up to 1.5 eV too narrow."], "caution": "Some of these results are doubtful; see the notes after them.", "values": {"magnetic_order": "antiferromagnetic", "kind_of_order_is_decided_in_this_method": true, "net_moment_μB_per_formula_unit": 0.0, "site_moments_μB": {"Co": [2.58, -2.58], "Cl1": [0.04, -0.04], "Cl2": [0.05, -0.05]}, "list_of_orders": [{"order": "spins opposed in all of the Co–Co pairs at 3.48 Å, all at 4.14 Å and all at 7.30 Å", "energy_meV_per_magnetic_atom": -10.0}, {"order": "the ground state's order (spins opposed in all of the Co–Co pairs at 3.48 Å, none at 4.14 Å and all at 7.30 Å)", "energy_meV_per_magnetic_atom": -10.0}, {"order": "spins opposed in all of the Co–Co pairs at 3.48 Å, none at 4.14 Å and none at 7.30 Å", "energy_meV_per_magnetic_atom": -8.5}, {"order": "spins opposed in all of the Co–Co pairs at 3.48 Å, all at 4.14 Å and none at 7.30 Å", "energy_meV_per_magnetic_atom": -8.5}, {"order": "parallel spins", "energy_meV_per_magnetic_atom": 0}]}, "structure": {"cell": {"a": 14.459, "b": 11.48, "c": 6.055, "beta": 96.75}, "sites": [["Rb", "4e", 0, 0.1294, 0.25], ["Na", "4e", 0, 0.6093, 0.25], ["Co", "8f", 0.2493, 0.4252, 0.0791], ["Cl", "8f", 0.1024, 0.3879, 0.1568], ["Cl", "8f", 0.1129, 0.144, 0.7633], ["Cl", "8f", 0.2579, 0.3843, 0.7064]], "relaxed_in": "r²SCAN+U+rVV10 (U = 2.3 eV on Co)", "starting_structure": "a calculated one from the Alexandria database"}, "ground_state": {"method": "r²SCAN+U+rVV10", "program": "dft", "energy_above_hull_meV_per_atom": 76}, "notes_on_the_results": {"notes": ["By their coarse meshes of k-points, the list's energies can be several meV off.", "The crystal's relaxation moved far from the starting structure.", "Spins are opposed in all of the Co–Co pairs at 3.48 Å and in none at 4.14 Å. The spins form (110) layers 1.3 to 3.2 Å apart, two up and two down.", "This is the lowest state found from 18 collinear starts. The list's distances and energies, per Co, are from rougher runs with fewer k-points, on the structure relaxed from parallel spins. With the full k-points, and relaxed only where that promised a gain, this state lies 10.0 meV per Co below parallel spins. Relaxing this order promised next to no gain, so its structure is the one to which the parallel start relaxed. The list leaves out further states, from −6.0 up.", "The electrons with a U may settle in several states, and this is the lowest that a search found in this cell."]}}